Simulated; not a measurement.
{"formula": "SrRuO3", "space_group": "R-3c", "property": "band gap", "method": {"name": "HSE06, without phonons or spin–orbit coupling", "program": "dft", "known_error": "In our tests HSE06 and r²SCAN disagreed on which magnets are half-metals, as on Co₂MnSi and Co₂FeSi, and we have no test of one spin's gap against measurement."}, "notes": ["HSE06 exaggerates a metal's splitting of the spins, and can make a half-metal of one that really has no such gap, or no moments.", "The calculation keeps the crystal's symmetry, so it could miss a gap that needs orbitals or charges to order, or atoms to pair.", "Spin–orbit coupling, which is left out, can open a gap in a partly filled 4d or 5d shell.", "The remaining notes are on the crystal's structure and ground state.", "Without a U, r²SCAN can turn an insulating oxide or halide with moments into a metal.", "r²SCAN can give a metal moments that are too large, or that the real one lacks, and can choose the wrong order."], "caution": "Some of these results are doubtful; see the notes after them.", "structure": {"cell": {"a": 5.598, "c": 13.414}, "sites": [["Sr", "6a", 0, 0, 0.25], ["Ru", "6b", 0, 0, 0], ["O", "18e", 0.447, 0, 0.25]], "relaxed_in": "r²SCAN", "starting_structure": "a calculated one from the Open Quantum Materials Database"}, "values": {"band_gap_eV": 0.0, "gap_of_one_spin_eV": 1.75}, "measured": ["Measured on SrRuO3 (phase not stated): band gap 0 eV (metallic, no gap)."], "ground_state": {"method": "r²SCAN", "program": "dft", "energy_above_hull_meV_per_atom": 0, "band_gap_eV": 0.0, "magnetic_order": "ferromagnetic"}, "notes_on_the_results": {"notes": ["It is a half-metal in HSE06: the majority spin has a gap of 1.75 eV, with the Fermi level about 0.7 eV above the gap's lower edge.", "HSE06's state is the lower of two that were found with the d or f orbitals filled differently, by 11 meV per atom.", "In r²SCAN it is a half-metal too.", "The remaining notes are on the crystal's structure and ground state.", "The Ru ions lie on a symmetry axis and, by a rough count from the net moment, may have their d level partly filled, and no run started from a Jahn–Teller distortion that alternates from ion to ion. So r²SCAN could have missed a gap that needs such a distortion, or an order of the orbitals or charges.", "The ground state leaves out spin–orbit coupling, which is strong on Ru, and can change or remove the moments, and with them the order and any gap."]}, "run_times": {"this_property": ["HSE06 single point with band energies, 2 runs (10 atoms, 5×5×5 k-mesh, bands at 7 k-points, spin-polarised): 96 s to 2.8 min each on 16 vCPUs (AMD EPYC).", "PBEsol+U single point, 5 runs (10 atoms, 3×3×3 k-mesh, spin-polarised): 4 to 7 s each on 4 vCPUs (AMD EPYC), summing to 31 s.", "PBEsol+U search for the lowest filling of the orbitals (10 atoms, 3×3×3 k-mesh, spin-polarised, light settings): 42 s on 4 vCPUs (AMD EPYC).", "PBEsol+U single point (10 atoms, 3×3×3 k-mesh, spin-polarised): 6 s on 4 vCPUs (AMD EPYC).", "Together these used 75 vCPU-minutes."]}}